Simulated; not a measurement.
{"material": "amorphous SiO₂/largely crystalline HfO₂ with an oxide layer of 50% Ba and 50% Mg, at 10.9×10¹⁴ cations/cm²", "family": "thinner and thicker dipole layers between amorphous silica and largely crystalline hafnia", "design": {"dopant": "Ba", "codopant": "Mg", "share": 50, "cations": 12}, "added_cations_1e14_per_cm2": {"Ba": 5.44, "Mg": 5.44}, "method": "Learned potentials made this structure. NEP89 quenched the two films, and PET-MAD relaxed them, and then, with every mass set to 25 u, melted the middle of the stack at 5000 K, held it at 3200 K for 4.5 ps, cooled it to 1400 K in 9 ps and then to 100 K, and relaxed it. r²SCAN at 500 eV (PAW, Γ point, dipole correction) then relaxed it for up to 12 steps, towards 0.12 eV/Å. Atoms tagged 0 stayed where the potentials put them, and those tagged 2 moved as one body. The undoped stacks' and crystalline oxides' values were calculated beforehand in the DFT code, with the same PAW files. A threshold shift is the vacuum step of a blank, which is the same stack with a layer of HfO₂, less this stack's. The blank's layer has as many cations as this one. What HSE06 adds to the blank is taken from a blank with eight. No cell was tested for whether bonds still join the silica to the hafnia.", "check_against_measurements": "At this dose the method failed its check. With La, Al and Y, mean shifts from the blank were 0.37 V off, where predicting no shift gives 0.29, though the three came out in the measured order. From the stack with no layer, which wasn't the check's zero, they were 0.20 V off. The measured values were interpolated or scaled from other doses, and the other elements and quantities are unchecked at this one. No measured shift was compared for Ba. Measured with Mg alone, in other stacks: −0.2 V (Ritzenthaler et al., ICICDT 2015) and −0.5 V (Sato et al., VLSI Symposium 2008), both at unknown doses.", "limits": "There is no silicon channel, gate metal or fixed charge, and the layer was put at the interface by hand. The potentials have no explicit long-range electrostatics. PET-MAD's energies favour large dipoles more than r²SCAN's do, so it probably exaggerates differences between layers. The slab's free faces can set its gap. The melt's height is fixed by an assumed volume for each oxide, which the added thickness mostly repeats.", "note": "This is one small glass. Its step scatters from glass to glass by 0.6 to 1.2 V, depending on the layer, so only the mean of many is a prediction. A state's shares are as the DFT code divides it among the atoms, and another division would give other shares.", "zero_of_the_shifts": "The blank only adds HfO₂ to HfO₂, which should shift nothing, yet its vacuum step lies 0.41 ± 0.05 V from that of the stack with no layer, for an unknown cause. So the zero of these shifts is unsure by about that much, and those from the blank were mostly more negative than the measured ones.", "threshold_shift_of_all_cells_V": {"mean": -1.386, "standard_error": 0.094, "cells": 127, "mean_from_the_stack_with_no_layer": -0.976}, "r2SCAN": {"vacuum_step_hafnia_less_silica_eV": 0.049, "slab_gap_eV": 4.234, "highest_filled_state_shares": {"O": 0.94, "Si": 0.01, "Hf": 0.04, "Ba": 0.01, "Mg": 0.0}, "lowest_empty_state_shares": {"O": 0.69, "Si": 0.17, "Hf": 0.02, "Ba": 0.04, "Mg": 0.08}, "threshold_shift_V": -1.146, "largest_force_left_eV_per_angstrom": 0.114, "dopants": {"Ba": {"effective_coordination_number": 5.57, "oxygen_bond_angstrom": 2.731, "share_of_its_oxygens_on_Si": 0.58, "share_of_its_oxygens_on_Hf": 0.5}, "Mg": {"effective_coordination_number": 4.2, "oxygen_bond_angstrom": 2.011, "share_of_its_oxygens_on_Si": 0.4, "share_of_its_oxygens_on_Hf": 0.6}}, "Si_O_Si_bridges": 41, "oxygens_on_one_Si": 14, "O_O_bonds": 0}, "structure_from_the_learned_potentials": {"cell_angstrom": [10.5, 10.5, 31.0], "elements": "O O Si O Si Si Si O O O O Si O O O O O O O Si O Si O Si O Si Si O O Si O Si O O O O O Si O O Si O Si Si O O Si O O O O Si Si O O O Si O Si O O O O O O O O Si O Si Si O O O O O Hf O O Hf Hf Hf O O Hf O O O O O Hf O O Hf Hf Hf Hf O O O O O Hf O Hf O O O Hf O O O O O O O Hf Hf Hf Hf Hf O Hf Hf O O O O O O Hf O O Hf O O O Hf O O Hf O O O O Ba O O Ba Mg Mg O Ba Ba O O O O Ba Mg O Mg O Mg Ba O O Mg", "tags": "101011100100100101101010100100100100001110111010000001001110011101100010112121111111211222211212121111211221211222221111112121111111211112211111111111111111111111111111", "positions_angstrom": [[3.608, 1.195, 10.229], [4.858, 1.587, 7.94], [5.078, 6.983, 9.849], [4.294, 5.002, 7.019], [0.417, 2.623, 15.006], [2.727, 1.045, 11.581], [2.742, 8.774, 12.633], [9.667, 4.363, 6.423], [8.791, 8.791, 8.567], [4.356, 8.994, 12.771], [9.619, 6.216, 8.086], [8.195, 3.984, 7.044], [4.655, 5.909, 10.954], [8.882, 0.385, 5.472], [7.023, 5.058, 6.688], [8.588, 5.059, 11.102], [2.601, 3.229, 6.207], [3.467, 1.725, 12.821], [10.113, 3.2, 10.315], [2.325, 1.642, 6.308], [0.651, 5.395, 11.901], [7.65, 1.052, 6.318], [2.277, 9.975, 11.657], [9.894, 7.629, 8.823], [10.447, 3.515, 16.309], [5.708, 5.776, 7.276], [1.197, 8.036, 6.547], [9.247, 6.854, 12.96], [0.794, 8.129, 8.145], [0.125, 5.529, 6.993], [5.686, 8.342, 10.59], [8.999, 10.402, 8.572], [2.305, 1.253, 7.911], [3.471, 0.372, 14.874], [0.942, 1.291, 5.565], [7.701, 0.554, 7.87], [5.988, 5.991, 8.863], [3.509, 1.893, 8.818], [7.025, 2.078, 13.311], [5.862, 0.504, 11.5], [4.68, 4.786, 12.146], [0.524, 9.231, 5.694], [5.758, 9.384, 11.913], [3.427, 1.961, 14.45], [1.365, 1.794, 11.308], [8.339, 3.732, 8.641], [2.024, 5.883, 12.754], [3.242, 3.494, 8.827], [4.696, 9.592, 7.384], [5.389, 7.23, 6.614], [7.774, 2.646, 6.265], [4.857, 0.524, 6.683], [4.173, 8.086, 7.292], [7.519, 2.587, 10.798], [3.883, 7.493, 8.785], [3.593, 0.827, 5.699], [8.59, 3.643, 10.218], [4.571, 2.799, 15.151], [9.695, 6.194, 11.6], [1.544, 5.079, 7.653], [6.196, 0.616, 5.784], [1.951, 8.349, 16.723], [5.274, 3.324, 11.694], [9.963, 7.322, 10.427], [0.556, 6.672, 5.926], [9.414, 0.329, 10.041], [2.447, 7.297, 12.033], [10.387, 0.167, 6.052], [2.803, 8.039, 6.431], [2.924, 4.26, 7.422], [6.37, 2.073, 11.853], [10.269, 0.291, 7.662], [5.092, 2.738, 22.252], [8.451, 0.972, 22.754], [6.126, 4.497, 23.704], [7.66, 2.728, 20.946], [1.851, 6.244, 24.681], [2.619, 6.207, 22.841], [2.209, 6.393, 18.836], [1.957, 6.114, 20.79], [8.682, 8.089, 16.848], [1.819, 10.087, 15.709], [7.593, 3.27, 16.824], [8.548, 8.167, 22.677], [9.536, 0.995, 24.459], [6.918, 4.698, 19.142], [9.203, 3.411, 18.905], [6.124, 0.997, 23.712], [8.322, 2.745, 24.806], [3.181, 7.995, 24.643], [7.014, 6.25, 23.086], [7.894, 6.291, 21.227], [1.853, 8.869, 13.982], [1.851, 9.741, 24.685], [4.116, 7.979, 22.803], [7.015, 2.746, 23.087], [1.847, 2.866, 20.848], [8.32, 6.239, 24.801], [4.671, 6.635, 17.29], [9.842, 8.767, 15.412], [3.031, 7.928, 21.016], [9.672, 8.647, 18.449], [9.538, 4.495, 24.446], [0.158, 1.78, 20.724], [9.098, 4.846, 17.399], [3.177, 0.993, 24.632], [0.1, 2.737, 23.743], [5.097, 6.252, 22.229], [7.015, 9.747, 23.089], [8.546, 4.379, 22.698], [0.508, 4.566, 20.935], [8.32, 9.741, 24.812], [0.099, 6.243, 23.745], [0.098, 9.741, 23.754], [6.124, 7.997, 23.713], [0.811, 4.49, 25.519], [4.143, 4.498, 22.812], [4.113, 1.003, 22.797], [6.572, 9.799, 18.828], [8.921, 4.603, 20.597], [7.079, 2.792, 18.71], [7.677, 6.251, 16.64], [9.536, 7.995, 24.455], [8.853, 7.981, 20.434], [3.179, 4.497, 24.631], [3.2, 4.488, 20.941], [3.132, 1.075, 20.935], [2.524, 9.763, 22.802], [4.622, 9.484, 18.681], [2.384, 2.616, 18.95], [3.477, 0.759, 18.904], [5.032, 9.745, 22.28], [0.811, 0.995, 25.528], [8.859, 0.931, 20.795], [1.969, 9.821, 19.27], [5.457, 1.511, 18.548], [7.221, 7.911, 19.046], [1.85, 2.742, 24.679], [0.81, 7.99, 25.526], [7.38, 9.783, 20.885], [1.462, 9.337, 21.047], [9.413, 6.014, 19.127], [7.12, 9.426, 16.867], [2.601, 2.754, 22.82], [0.428, 7.524, 20.791], [6.403, 1.124, 15.531], [1.854, 6.02, 14.323], [0.299, 0.994, 15.312], [3.029, 4.466, 16.988], [0.344, 1.541, 9.705], [6.336, 6.315, 18.236], [6.894, 9.074, 12.988], [5.302, 7.454, 14.945], [9.363, 9.506, 12.812], [10.164, 3.095, 13.674], [9.97, 9.765, 20.856], [2.047, 2.794, 14.82], [2.494, 0.712, 17.179], [7.816, 4.476, 14.033], [0.794, 7.34, 15.251], [5.462, 5.409, 13.402], [0.587, 3.39, 12.0], [3.037, 4.648, 12.402], [3.418, 7.91, 18.167], [0.059, 1.296, 18.018], [10.289, 6.38, 16.689], [8.044, 0.869, 18.89], [0.626, 7.332, 18.24]]}, "structure_after_r2SCAN": {"cell_angstrom": [10.5, 10.5, 31.0], "elements": "O O Si O Si Si Si O O O O Si O O O O O O O Si O Si O Si O Si Si O O Si O Si O O O O O Si O O Si O Si Si O O Si O O O O Si Si O O O Si O Si O O O O O O O O Si O Si Si O O O O O Hf O O Hf Hf Hf O O Hf O O O O O Hf O O Hf Hf Hf Hf O O O O O Hf O Hf O O O Hf O O O O O O O Hf Hf Hf Hf Hf O Hf Hf O O O O O O Hf O O Hf O O O Hf O O Hf O O O O Ba O O Ba Mg Mg O Ba Ba O O O O Ba Mg O Mg O Mg Ba O O Mg", "tags": "101011100100100101101010100100100100001110111010000001001110011101100010112121111111211222211212121111211221211222221111112121111111211112211111111111111111111111111111", "positions_angstrom": [[3.612, 1.139, 10.182], [4.858, 1.587, 7.94], [5.047, 6.917, 9.852], [4.294, 5.002, 7.019], [0.09, 2.362, 14.639], [2.748, 0.874, 11.524], [2.7, 8.62, 12.513], [9.667, 4.363, 6.423], [8.791, 8.791, 8.567], [4.316, 8.899, 12.768], [9.619, 6.216, 8.086], [8.195, 3.984, 7.044], [4.673, 5.763, 10.886], [8.882, 0.385, 5.472], [7.023, 5.058, 6.688], [8.658, 4.989, 11.072], [2.601, 3.229, 6.207], [3.544, 1.533, 12.75], [10.224, 3.148, 10.172], [2.325, 1.642, 6.308], [0.719, 5.316, 11.671], [7.65, 1.052, 6.318], [2.356, 9.79, 11.453], [9.894, 7.629, 8.823], [10.097, 3.238, 15.939], [5.708, 5.776, 7.276], [1.197, 8.036, 6.547], [9.461, 6.71, 12.992], [0.794, 8.129, 8.145], [0.125, 5.529, 6.993], [5.673, 8.232, 10.611], [8.999, 10.402, 8.572], [2.305, 1.253, 7.911], [2.855, -0.026, 14.494], [0.942, 1.291, 5.565], [7.701, 0.554, 7.87], [5.988, 5.991, 8.863], [3.509, 1.893, 8.818], [6.905, 1.991, 13.218], [5.893, 0.365, 11.388], [4.643, 4.554, 11.983], [0.524, 9.231, 5.694], [5.733, 9.275, 11.918], [3.073, 1.57, 14.345], [1.349, 1.588, 11.311], [8.339, 3.732, 8.641], [2.095, 5.717, 12.541], [3.242, 3.494, 8.827], [4.696, 9.592, 7.384], [5.389, 7.23, 6.614], [7.774, 2.646, 6.265], [4.857, 0.524, 6.683], [4.173, 8.086, 7.292], [7.632, 2.487, 10.784], [3.883, 7.493, 8.785], [3.593, 0.827, 5.699], [8.683, 3.563, 10.196], [4.131, 2.259, 15.298], [9.771, 6.119, 11.553], [1.544, 5.079, 7.653], [6.196, 0.616, 5.784], [1.692, 7.872, 16.393], [5.27, 3.15, 11.418], [9.943, 7.319, 10.428], [0.556, 6.672, 5.926], [9.426, 0.312, 10.037], [2.634, 7.112, 11.884], [10.387, 0.167, 6.052], [2.803, 8.039, 6.431], [2.924, 4.26, 7.422], [6.378, 1.946, 11.72], [10.269, 0.291, 7.662], [4.846, 2.323, 21.886], [8.206, 0.58, 22.399], [5.876, 4.087, 23.347], [7.403, 2.344, 20.588], [1.602, 5.833, 24.324], [2.39, 5.803, 22.493], [1.878, 5.973, 18.514], [1.682, 5.702, 20.459], [8.441, 7.771, 16.543], [1.294, 9.576, 15.451], [7.306, 2.905, 16.528], [8.298, 7.772, 22.321], [9.287, 0.584, 24.102], [6.807, 4.367, 18.746], [8.963, 3.053, 18.568], [5.875, 0.586, 23.354], [8.073, 2.334, 24.448], [2.931, 7.585, 24.285], [6.764, 5.839, 22.729], [7.655, 5.894, 20.88], [1.503, 8.542, 13.612], [1.602, 9.33, 24.328], [3.873, 7.562, 22.448], [6.765, 2.335, 22.729], [1.611, 2.458, 20.491], [8.071, 5.829, 24.444], [4.371, 6.284, 17.13], [9.751, 8.62, 15.254], [2.82, 7.499, 20.634], [9.455, 8.244, 18.128], [9.288, 4.085, 24.089], [-0.104, 1.41, 20.347], [8.719, 4.523, 17.128], [2.927, 0.582, 24.275], [-0.15, 2.326, 23.386], [4.863, 5.838, 21.861], [6.765, 9.336, 22.732], [8.295, 3.971, 22.346], [0.266, 4.153, 20.611], [8.07, 9.33, 24.455], [-0.151, 5.832, 23.388], [-0.151, 9.33, 23.397], [5.874, 7.586, 23.356], [0.562, 4.08, 25.162], [3.894, 4.088, 22.455], [3.861, 0.589, 22.439], [6.318, 9.452, 18.514], [8.7, 4.21, 20.27], [6.807, 2.405, 18.417], [7.32, 5.973, 16.34], [9.287, 7.585, 24.098], [8.65, 7.583, 20.104], [2.929, 4.086, 24.274], [2.954, 4.081, 20.586], [2.852, 0.64, 20.55], [2.29, 9.341, 22.448], [4.388, 9.132, 18.288], [2.103, 2.215, 18.583], [3.179, 0.362, 18.502], [4.787, 9.333, 21.917], [0.561, 0.585, 25.171], [8.626, 0.526, 20.451], [1.804, 9.295, 18.904], [5.198, 1.125, 18.26], [7.001, 7.573, 18.716], [1.601, 2.332, 24.322], [0.56, 7.579, 25.169], [7.134, 9.423, 20.549], [1.247, 8.926, 20.693], [9.211, 5.661, 18.8], [6.871, 9.083, 16.546], [2.361, 2.328, 22.464], [0.186, 7.128, 20.575], [6.179, 0.81, 15.259], [1.844, 5.762, 14.102], [-0.112, 0.747, 14.879], [2.728, 4.218, 16.638], [0.414, 1.444, 9.646], [6.054, 5.989, 18.014], [6.877, 8.993, 12.986], [5.055, 7.161, 14.933], [9.321, 9.664, 12.694], [9.935, 2.944, 13.293], [9.748, 9.38, 20.493], [1.726, 2.524, 14.438], [2.074, 0.247, 16.845], [7.756, 4.347, 13.871], [0.346, 6.904, 14.679], [5.33, 5.084, 13.325], [0.718, 3.297, 11.886], [2.988, 4.398, 12.136], [3.097, 7.579, 18.008], [-0.246, 1.071, 17.624], [9.882, 6.049, 16.238], [7.795, 0.518, 18.54], [0.392, 6.92, 17.755]]}, "run_times": ["melt and quench of 2 cells with the learned potential PET-MAD, 64 runs (168 atoms): 2,081 to 5,093 s each on 4 vCPUs (AMD EPYC, Intel Xeon).", "r²SCAN relaxation, 127 runs (168 atoms): 87 to 958 s each on 16 vCPUs (AMD EPYC, Intel Xeon).", "HSE06 single point, 4 runs (168 atoms): 447 to 773 s each on 16 vCPUs (AMD EPYC, Intel Xeon)."]}